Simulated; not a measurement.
{"formula": "SrHfS3", "space_group": "R-3", "property": "spin–orbit splittings at the band edges", "method": {"name": "r²SCAN with spin–orbit coupling", "program": "dft", "known_error": "In our tests on 11 semiconductors with no atom heavier than tellurium, r²SCAN's split-off energies were typically 5% under the measured ones (in Carrier and Wei, arXiv:cond-mat/0403409), while its gaps are usually too narrow, and its spin splittings have had only one test against measurement (Sakano et al., arXiv:1205.3005)."}, "notes": ["The bands, and so the gap, were made self-consistent with spin–orbit coupling, with no atom moved.", "The crystal has an inversion, which with time reversal keeps every level twofold, so no band's spins are split.", "Coordinates of k are in the reciprocal axes of the conventional cell.", "The remaining notes are on the crystal's structure and ground state.", "The gap in r²SCAN+rVV10 is typically 20 to 30% too narrow, by our tests."], "caution": "The crystal's structure or ground state is in some doubt; see the notes after the results.", "values": {"r²SCAN_gap_without_the_coupling_eV": 2.78, "r²SCAN_gap_with_the_coupling_eV": 2.75, "valence_top_at": "Γ", "conduction_bottom_at": "near k = (0.04, 0.3, 0.02)", "valence_split_off_energy_eV": 0.17, "valence_spin_splitting_meV": 0, "valence_spin_splitting_coefficient_α_eV_Å": 0, "conduction_spin_splitting_meV": 0, "conduction_spin_splitting_coefficient_α_eV_Å": 0}, "structure": {"cell": {"a": 6.753, "c": 19.009}, "sites": [["Sr", "6c", 0, 0, 0.1353], ["Hf", "6c", 0, 0, 0.3394], ["S", "18f", 0.0089, 0.4043, 0.9215]], "relaxed_in": "r²SCAN+rVV10", "starting_structure": "a calculated one from the Alexandria database"}, "ground_state": {"method": "r²SCAN+rVV10", "program": "dft", "energy_above_hull_meV_per_atom": 65, "magnetic_order": "none"}, "notes_on_the_results": {"notes": ["Without the coupling, the valence edge at Γ has three levels within 193 meV. With it, the second pair of levels there lies 165 meV lower than the first, and the third 303 meV lower. That fits one threefold level which the crystal field has split, with a split-off energy of 174 meV, though the levels' orbitals weren't examined.", "Without the coupling, the conduction edge isn't a threefold level that lies clear of the other bands, so it gets no split-off energy.", "The remaining notes are on the crystal's structure and ground state.", "The crystal lies 65 meV per atom above another structure of this formula, one from OQMD in space group Pnma."]}, "run_times": {"this_property": ["r²SCAN single point, 2 runs (10 atoms): 8 s (50 k-points) and 11 s (196 k-points) on 4 vCPUs (AMD EPYC).", "r²SCAN single point with band energies, 4 runs (10 atoms, 50 k-points): from 12 s (bands at 33 k-points) to 14 s (bands at 30 k-points) on 4 vCPUs (AMD EPYC), summing to 53 s.", "r²SCAN+SOC single point with band energies (10 atoms, 50 k-points, with a search for the band edges over many further k-points): 10 s on 16 vCPUs (AMD EPYC).", "Together these used 7.5 vCPU-minutes."]}}